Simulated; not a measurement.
{"formula": "MgH2", "space_group": "P4_2/mnm", "property": "relaxed structure and formation energy", "method": {"name": "r²SCAN", "program": "dft", "known_error": "On compounds other than oxides and halides in our tests, it missed measured formation enthalpies by 0.06 eV per atom and volumes by 1.6% on average. Its competing phases and elements may have used any of our builds. Put on one zero, their energies agreed within 0.13 meV per atom in nine of ten, but about one magnetic run in fifty ended in another state."}, "notes": ["A learned potential took the relaxation's first steps, and DFT finished it. No distortion of lower symmetry was looked for, except any that an order of spins or orbitals brings, so the crystal may be unstable against one.", "The hull is built from a list of measured and predicted phases of these elements, in the same method. Most of those were relaxed by a learned potential and then loosely by DFT, which in a few left the potential's cell as it was.", "The formation energy leaves out zero-point energy, which matters with so much hydrogen.", "The formation energy is relative to hcp Mg and H₂ molecules.", "The list of phases keeps few compounds that are far from stable, so others may well be bound, and the lowest mixture would then be lower.", "The gap in r²SCAN is typically 20 to 30% too narrow, by our tests."], "values": {"formation_energy_eV_per_atom": -0.265, "energy_above_hull_meV_per_atom": 0, "cohesive_energy_eV_per_atom": 2.39, "band_gap_eV": 4.38, "gap_is_direct": false, "least_direct_gap_eV": 5.26, "density_g_per_cm3": 1.45, "volume_Å3_per_atom": 10.04, "magnetic_order": "none", "dimensions_of_bonding": 3, "is_polar": false, "nearest_neighbours_Å": {"Mg–H": 1.93}, "neighbours": {"Mg": "6 H (2 at 1.93 and 4 at 1.94 Å) [MgH₆ octahedron, angles 79 to 101°]", "H": "3 Mg (1 at 1.93 and 2 at 1.94 Å)"}, "shortest_distances_of_other_pairs_Å": {"Mg–Mg": 3.0}, "lowest_mixture_of_other_formulas": [{"formula": "H2", "share_of_atoms": 0.667}, {"formula": "Mg", "share_of_atoms": 0.333}], "energy_above_that_mixture_meV_per_atom": -265}, "measured": ["Measured at an unlisted temperature: a = 4.517 Å and c = 3.021 Å (Ellinger et al., Journal of the American Chemical Society 77, 2647, 1955; COD 4124639). The relaxed volume is 2.2% smaller. In the measured cell, the relaxed fractional coordinates put every atom within 0.01 Å of its measured place.", "The measured enthalpy of formation is −0.263 eV per atom, taken here to be of the form with space group P4_2/mnm (quoted by Pozzo and Alfè, arXiv:0801.2865, 2008).", "The measured bulk modulus is 43 ± 2 GPa, at room temperature (quoted by Yartys et al., arXiv:2005.03410, 2020).", "The measured heat capacity is 11.8 J/(K·mol of atoms), at 298 K (quoted by the CRC Handbook of Chemistry and Physics, 2000).", "The measured standard entropy is 10.37 J/(K·mol of atoms), at 298 K (quoted by the CRC Handbook of Chemistry and Physics, 2000).", "The measured refractive index is 1.96, for light polarised along c, for the extraordinary ray at 589.3 nm (quoted by Isidorsson et al., arXiv:cond-mat/0305418, 2003).", "The measured refractive index is 1.95, for light polarised in the basal plane, for the ordinary ray at 589.3 nm (quoted by Isidorsson et al., arXiv:cond-mat/0305418, 2003).", "The measured isotropic chemical shift of its H atoms is 3.4 ppm, relative to tetramethylsilane, by solid-state NMR, on a commercial sample of 95% purity (Franco et al., Journal of Physical Chemistry C, 2013).", "A measured enthalpy of formation is usually for about 298 K, and from the elements in their standard states. It includes zero-point motion and the heat that the compound and its elements take up from 0 K, which a calculated formation energy leaves out.", "Measured: cohesive energy 658.3 kJ/mol (enthalpy of atomisation at 298 K).", "Measured: cohesive energy 658.3 kJ/mol (298 K).", "Measured: density 1.45 g/cm³.", "Measured: density 1.44 g/cm³.", "Measured: formation enthalpy -75.7 kJ/mol (298 K).", "Measured: formation enthalpy -74.5 kJ/mol, or -0.257 eV/atom (rutile type, 298 K).", "Measured: formation enthalpy -74.5 kJ/mol (rutile type, 298 K).", "Measured: volume 10.27 Å³/atom (diffraction)."], "structure": {"cell": {"a": 4.485, "c": 2.996}, "sites": [["Mg", "2a", 0, 0, 0], ["H", "4f", 0.3047, 0.3047, 0]], "relaxed_in": "r²SCAN", "before_relaxation": {"source": "a measured one from the Crystallography Open Database", "space_group": "P4_2/mnm", "cell": {"a": 4.517, "c": 3.021}, "sites": [["Mg", "2a", 0, 0, 0], ["H", "4f", 0.306, 0.306, 0]]}}, "notes_on_the_results": {"notes": ["Through its 6 H, Mg shares edges with 2 Mg, and corners with 8 Mg (Mg–H–Mg 130°).", "Another structure of this formula, one from the Materials Project in space group Pbcn, lies 2 meV per atom above the crystal, which counts as a tie, and its volume is about 2% smaller.", "The relaxed crystal is itself among the listed phases, one from the Materials Project, and the Materials Project or the COD lists a sample in its space group.", "No moments survive from a start with parallel spins.", "The band gap is indirect, from a point near k = (0.14, 0.14, 0.04) to a point near k = (0.4, 0.4, 0.5). The least direct gap lies at a point near k = (0.36, 0.36, 0.5). Here k is in the reciprocal axes of the conventional cell."]}, "run_times": {"relaxation_and_ground_state": ["r²SCAN single point, 2 runs (6 atoms): 4 s (576 k-points) and 5 s (144 k-points, spin-polarised) on 4 vCPUs (AMD EPYC).", "r²SCAN relaxation (6 atoms, 144 k-points, 8 steps): 6 s on 4 vCPUs (AMD EPYC).", "r²SCAN single point with band energies, 3 runs (6 atoms, 144 k-points): from 4 s (bands at 120 k-points) to 4 s (bands at 7 k-points) on 4 vCPUs (AMD EPYC), summing to 12 s.", "Together these used 1.8 vCPU-minutes."]}}